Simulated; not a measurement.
{"formula": "Sc2RuZn4", "space_group": "P4/nmm", "property": "orbital make-up of the electronic states", "method": {"name": "r²SCAN, with Löwdin's projections of the states", "program": "our DFT code", "known_error": "In our tests on 61 crystals, our DFT code and VASP agreed within 0.05 eV on a centre and 1 point on a share nine times in ten, but another choice of orbitals often changes a share by 10 to 60% of itself, and typically moves a centre by 0.1 eV, or by 0.3 for an early metal's d and 0.7 for a metal's p."}, "notes": ["Our DFT code projects the states on free atoms' orbitals, made orthogonal by Löwdin's method, and our own script averages over energy, so counts and shares are approximate.", "A shell's centre is the mean energy of the middle 80% of its filled states, over all its element's atoms, and its marks are the means around their 10% and 90% points. Its count includes its share of the bonds, so a formally empty shell has one too.", "In our tests against measurement (in arXiv:1505.05245 and arXiv:2007.11150), r²SCAN put the d states of Zn and Cd 1.6 to 3.2 eV too high.", "Energies are from the Fermi level, and states are counted down to −12 eV, or −17 for Sc 3d and Zn 3d. A shell may have gaps between its marks, so its centre is a mean and needn't be a level. Weight in a distant band can pull a mark far out, and the centre too.", "Densities of states are of both spins, and are converged to about 5%, except beside narrow peaks and in dips. Those at the Fermi level are averaged over about 0.1 eV, so beside a steep edge they take in its tail.", "The d shell of Sc is wide enough to take in part of the neighbours' states, so its weight in the filled states and at the Fermi level can be too high."], "caution": "Some of these results are doubtful; see the notes after them.", "values": {"filled_shells": {"Sc 3d": {"electrons_per_atom": 2.2, "centre_eV": -1.98, "lower_mark_eV": -5.4, "upper_mark_eV": -0.5}, "Ru 4d": {"electrons_per_atom": 7.9, "centre_eV": -2.14, "lower_mark_eV": -4.2, "upper_mark_eV": -0.9}, "Zn 3d": {"electrons_per_atom": 9.9, "centre_eV": -7.44, "lower_mark_eV": -7.8, "upper_mark_eV": -6.9}}, "states_at_the_fermi_level_per_eV_per_atom": 0.12, "mean_states_per_eV_per_atom_in_ranges_from_the_fermi_level": {"−1.5 to 0 eV": 0.62, "−0.3 to 0 eV": 0.11, "0 to 0.3 eV": 0.19, "0 to 1.5 eV": 0.55}, "shares_at_the_fermi_level_percent": {"Ru 4d": 29, "Sc 3d": 27, "Zn 3d": 2, "the rest": 43}, "states_at_the_fermi_level_per_eV_per_atom_of_its_element": {"Sc 3d": 0.12, "Ru 4d": 0.25, "Zn 3d": 0.004}}, "structure": {"origin_choice": 2, "cell": {"a": 6.744, "c": 4.92}, "sites": [["Sc", "2a", 0.75, 0.25, 0], ["Sc", "2c", 0.25, 0.25, 0.2465], ["Ru", "2b", 0.75, 0.25, 0.5], ["Zn", "8j", 0.0592, 0.0592, 0.7291]], "relaxed_in": "r²SCAN", "starting_structure": "a guess, made by putting other elements into another crystal's structure, and relaxing or resizing it with learned potentials"}, "ground_state": {"method": "r²SCAN", "program": "our DFT code", "energy_above_hull_meV_per_atom": 0, "magnetic_order": "none"}, "notes_on_the_results": {"notes": ["Within 1.5 eV of the Fermi level the density of states, per eV and atom and averaged over about 0.1 eV, is highest (1.04) at +0.95 eV. Within 1.5 eV of the Fermi level it is lowest (0.10) at −0.15 eV.", "The rest of the states lies in shells that aren't named, such as most elements' outer s, or in no orbital, as between the atoms. At the Fermi level it is so large that the named shells are a poor description. Most metals' empty p shells aren't projected on, so their neighbours' counts and shares take in part of that weight."]}, "run_times": {"this_property": ["Our DFT code, r²SCAN single point with density of states (14 atoms, 252 k-points, 1,400-point k-mesh for the density of states): 30 s on 16 vCPUs (AMD EPYC)."]}}